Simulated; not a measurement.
{"what": "The passage of one Ar atom from the gas through monolayer 1H-MoSe₂ with no defect.", "series": ["Gases through monolayer 1H-MoSe₂ with no defect (the gas changes)", "Ar through openings in monolayer 1H-MoSe₂ (the opening changes)", "Ar through sheets with no defect (the sheet changes)"], "method": "Plane-wave PAW DFT in VASP 6.6.1, with Gaussian smearing of 0.01 eV, and a correction of the energy for the cell's dipole. Structures, and every value that names no other method, are from r²SCAN+rVV10 on Γ alone, at its own lattice constant. Structures, paths and vibrations are on quicker settings (450 eV, coarser grids and softer datasets), and the values under energies are single points at 500 eV. At each minimum and top the next lower total moment was tried too. So was the next higher, if the free guest and the empty sheet have that much, if moments were opposed, or if the gap for turning a spin was under 1.2 eV. Where a low-lying state had two or more unpaired electrons on separate atoms, one start with those opposed was tried as well. The values of HSE06+D3(BJ), rev-vdW-DF2, RPBE+D3(0) are single points at those structures, from r²SCAN+rVV10's lowest spin state and any of another total within 0.4 eV, and not their own minima or saddles. D3 is added by the library dftd3, with no three-body term. Each value under energies includes the change that r²SCAN+rVV10 gave on a shifted 2×2 k-mesh. The periodic cell is neutral, with one guest, and the sheet free-standing, with no substrate or field. Spin is collinear, with no spin–orbit coupling. Energies are static, with no zero-point or thermal terms, except where they say so.", "search": "The learned potential PET-MAD-S 1.6 proposed the structures. It relaxed the gas from 36 random places and turns within the sheet, each at a fixed height and within 2.1 Å of the cell's middle, and from ten above it. From 4 of the lowest of those in which the gas and the sheet stayed whole, it pulled the gas out to both sides, which gave 3 whole ways through. r²SCAN+rVV10 followed the lowest from end to end, by our own optimiser: each image was relaxed across the path, with a spring to its proposed place, and the saddles of any highest humps were then converged with no spring. A saddle's order was tested only in the gas's own vibrations. Minima were relaxed in r²SCAN+rVV10 with every atom free and the cell fixed. No way was tried on which the gas comes out in pieces or changes atoms with the sheet, and reactions weren't searched for, so a lower route or minimum may exist.", "lab_check": "This kind missed four of its five marks against measurements, in r²SCAN+rVV10, one of them only for want of two rates. The barriers out of bilayer silica's cage for Ar, Kr and Xe are 1% under, 11% over and 22% over those that we infer from release temperatures on Ru (Zhong et al., Adv. Funct. Mater. 29, 1806583), so their rise from Ar to Xe is 57% too steep. Ten wells on graphene are 19% deeper in all than values scaled from graphite's, and neon's twice as deep. Three wells' heights are within 4%. Of twelve measured limits on rates through perfect sheets, ten are met, and for two we have no rate. We found no measured barrier for a known vacancy, boundary or hole, so those are unchecked.", "known_errors": "The search can miss a lower path or minimum. Eight random cases were searched again, harder and from another seed: seven gave the same within 2 meV, and one a top 16% higher. In cells 1.8 times as large, three cases on graphene and h-BN had tops and wells within 7%. The other functionals are at the main one's lattice constant, so part of their spread is strain. In graphene and h-BN, RPBE gains about 0.8 eV for each Å by which the sheet's bonds lengthen in all, which can be most of a low barrier, and rev-vdW-DF2 a third of that. On the chalcogenides that turns the relaxations' noise into up to 0.01 eV, or all of helium's well. ", "definitions": "Energies count from the free, relaxed gas and the empty sheet, unless they say otherwise. The path runs from above the sheet to below it. A height is that of the gas's centre of mass over the sheet's middle plane, as that lies about the opening. A well is a minimum in which the gas is whole, and none of its atoms lies within 1.2 times their covalent radii's sum of one of the sheet's. A minimum that fails that test counts as bonded, but for a noble gas's. The energy that is simply called the well's is that of the lowest before the path's first hump, or where the faces are alike, of any deeper one after its last, whose mirror image would come first. One within the opening is any between the first and last humps, and can lie outside the sheet. The contacts are the shortest, and the tightest for the atoms' covalent radii, and needn't be whole shells. An element's widening is the mean move, away from the gas and within the sheet's plane, of its atom that is nearest to the gas and any up to 0.3 Å further.", "empty_sheet": {"cell": "Mo27Se54", "lattice_constant_A": 3.308, "faces_are_alike": true, "widest_straight_channel_radius_to_the_nuclei_A": 1.91, "cell_moment_muB": 0, "gap_between_the_cells_levels_at_Γ_eV": {"r²SCAN+rVV10": 1.56, "HSE06+D3(BJ)": 1.92}}, "free_gas": {"moment_muB": 0}, "energies": {"top_over_the_free_gas_eV": {"r²SCAN+rVV10": 11.08, "HSE06+D3(BJ)": 11.15, "rev-vdW-DF2": 10.48, "RPBE+D3(0)": 11.21}, "well_over_the_free_gas_eV": {"r²SCAN+rVV10": -0.089, "HSE06+D3(BJ)": -0.133, "rev-vdW-DF2": -0.085, "RPBE+D3(0)": -0.093}, "top_over_the_well_eV": {"r²SCAN+rVV10": 11.17, "HSE06+D3(BJ)": 11.28, "rev-vdW-DF2": 10.57, "RPBE+D3(0)": 11.31}}, "agreement": {"top_over_the_free_gas": "The 4 functionals span 0.73 eV (7% of r²SCAN+rVV10's value), and agree on the sign.", "well_over_the_free_gas": "The 4 functionals span 0.048 eV (54% of r²SCAN+rVV10's value), and agree on the sign."}, "the_gas's_vibrations_per_cm": {"about": "Harmonic, with the sheet held still, and negative where imaginary. Those under about 100 are within the noise.", "at_the_top": [428, 430], "along_the_path": 234}, "what_zero_point_energy_would_add_to_the_top_eV": 0.053, "rates": {"about": "Passages a second through one opening, from the gas at 1 bar, by harmonic transition-state theory with no tunnelling: the prefactor times exp(−top/kT). The prefactor has the ideal gas's free energy, and its vibrations and zero-point energy, free and at the top, with the sheet held still and soft or imaginary modes taken as at least 50 cm⁻¹. It counts one saddle, however many alike there are, and assumes that the opening is empty, so it's rough, by a factor of ten or more. A method whose rate would exceed that at which the gas arrives at the channel is left out.", "at_25_C": {"the_gas's_entropy_J_per_mol_K": 155, "log10_of_arrivals_per_s": 8.4, "log10_of_the_prefactor_per_s": 5.0, "log10_of_the_rate_per_s": {"r²SCAN+rVV10": -182.3, "HSE06+D3(BJ)": -183.5, "rev-vdW-DF2": -172.1, "RPBE+D3(0)": -184.5}, "spread_in_decades": 12.3}, "at_400_C": {"the_gas's_entropy_J_per_mol_K": 172, "log10_of_arrivals_per_s": 8.3, "log10_of_the_prefactor_per_s": 5.3, "log10_of_the_rate_per_s": {"r²SCAN+rVV10": -77.6, "HSE06+D3(BJ)": -78.2, "rev-vdW-DF2": -73.2, "RPBE+D3(0)": -78.6}, "spread_in_decades": 5.5}}, "well_before_the_top": {"height_A": 5.01, "closest_contacts_A": ["Ar to Se 3.85", "Ar to Se 3.85", "Ar to Se 3.87"], "bader_charge_e": -0.01, "largest_move_of_a_sheet_atom_A": 0.0, "cell_moment_muB": 0, "gap_between_the_cells_levels_at_Γ_eV": {"r²SCAN+rVV10": 1.56, "HSE06+D3(BJ)": 1.92}}, "top_of_the_path": {"height_A": 0.0, "closest_contacts_A": ["Ar to Mo 2.29", "Ar to Mo 2.29", "Ar to Mo 2.29"], "bader_charge_e": -0.19, "widening_A": {"Mo": 0.38}, "largest_move_of_a_sheet_atom_A": 0.38, "cell_moment_muB": 0, "gap_between_the_cells_levels_at_Γ_eV": {"r²SCAN+rVV10": 0.66, "HSE06+D3(BJ)": 0.96}, "energy_of_deforming_the_sheet_alone_eV": 4.07}, "path": {"about": "In r²SCAN+rVV10 on the quicker settings and the coarser mesh, with the smearing's entropy. Here energies count from the first image, in which the gas is already near the sheet, at about -0.06 eV from the free gas. The images include the saddles that were climbed. The others are only roughly relaxed, on springs, and can lie a few per cent over those. Of two humps that mirror each other only one was climbed. ", "images_height_A": [4.66, 4.13, 3.62, 3.15, 2.67, 2.13, 1.63, 1.13, 0.65, 0.0, -0.66, -0.96, -1.64, -2.15, -2.66, -3.14, -3.64, -4.13, -4.66], "images_eV": [0.0, 0.24, 1.05, 2.65, 5.06, 7.94, 10.27, 11.07, 11.07, 11.09, 11.07, 11.07, 10.21, 7.86, 5.03, 2.65, 1.03, 0.24, 0.0], "saddles": [{"height_A": 0.0, "eV": 11.09}, {"height_A": -0.96, "eV": 11.07}]}, "structures": {"about": "Cartesian positions in Å, from r²SCAN+rVV10, of the guest and then of 24 of the sheet's atoms about its way.", "cell": [[14.884, 8.593, 0.0], [-14.884, 8.593, 0.0], [0.0, 0.0, 17.0]], "empty": ["Mo 3.31 1.91 0.00", "Se -3.31 3.82 -1.66", "Mo 0.00 1.91 0.00", "Se 1.65 0.95 1.66", "Se 1.65 0.96 -1.66", "Mo -1.65 4.77 0.00", "Se 0.00 3.82 1.66", "Se 0.00 3.82 -1.66", "Mo -3.31 -3.82 0.00", "Se -1.65 -4.77 -1.66", "Mo 0.00 -3.82 0.00", "Mo -1.65 -0.95 0.00", "Se 0.00 -1.91 1.66", "Se 0.00 -1.91 -1.66", "Mo 1.65 -0.95 0.00", "Se 3.31 -1.91 1.66", "Se 3.31 -1.91 -1.66", "Mo -4.96 -0.95 0.00", "Se -3.31 -1.91 1.66", "Se -3.31 -1.91 -1.66", "Se -4.96 0.95 -1.66", "Mo -3.31 1.91 0.00", "Se -1.65 0.95 1.66", "Se -1.65 0.95 -1.66"], "well_before_the_top": ["Ar 0.03 -0.01 5.01", "Mo 3.31 1.91 0.00", "Se -3.31 3.82 -1.66", "Mo 0.00 1.91 0.00", "Se 1.66 0.96 1.66", "Se 1.65 0.95 -1.66", "Mo -1.65 4.77 0.00", "Se 0.00 3.82 1.66", "Se 0.00 3.82 -1.66", "Mo -3.31 -3.82 0.00", "Se -1.65 -4.77 -1.66", "Mo 0.00 -3.82 0.00", "Mo -1.65 -0.96 0.00", "Se 0.00 -1.91 1.66", "Se 0.00 -1.91 -1.66", "Mo 1.65 -0.96 0.00", "Se 3.31 -1.91 1.66", "Se 3.31 -1.91 -1.66", "Mo -4.96 -0.96 0.00", "Se -3.31 -1.91 1.66", "Se -3.31 -1.91 -1.66", "Se -4.96 0.95 -1.66", "Mo -3.31 1.91 0.00", "Se -1.66 0.96 1.66", "Se -1.65 0.95 -1.66"], "top_of_the_path": ["Ar 0.00 0.00 -0.01", "Mo 3.40 1.96 0.00", "Se -3.31 3.87 -1.65", "Mo 0.00 2.29 0.00", "Se 1.83 1.06 1.69", "Se 1.83 1.06 -1.70", "Mo -1.64 4.86 0.00", "Se 0.00 4.01 1.74", "Se 0.00 4.01 -1.74", "Mo -3.39 -3.85 0.00", "Se -1.70 -4.81 -1.66", "Mo 0.00 -3.93 0.00", "Mo -1.99 -1.15 0.00", "Se 0.00 -2.11 1.69", "Se 0.00 -2.12 -1.70", "Mo 1.99 -1.15 0.00", "Se 3.47 -2.00 1.74", "Se 3.47 -2.01 -1.74", "Mo -5.03 -1.02 0.00", "Se -3.47 -2.00 1.74", "Se -3.47 -2.01 -1.74", "Se -5.01 0.93 -1.65", "Mo -3.40 1.96 0.00", "Se -1.83 1.06 1.69", "Se -1.83 1.06 -1.70"]}, "run_times": ["r²SCAN+rVV10 relaxations of the perfect sheet's unit in VASP, at eight lattice constants (3 atoms): 997 s on 32 vCPUs (AMD EPYC).", "r²SCAN+rVV10 relaxation in VASP, with any trials of other spin states, 4 runs (81 to 82 atoms): 461 to 886 s each on 32 vCPUs (AMD EPYC).", "a search for resting places and paths, by the learned potential PET-MAD-S 1.6 (82 atoms): 294 s on 8 vCPUs (AMD EPYC).", "r²SCAN+rVV10 relaxation of one image across its path, in VASP, 20 runs (82 atoms): 411 to 1,769 s each on 16 vCPUs (AMD EPYC, Intel Xeon).", "r²SCAN+rVV10 search for a saddle in VASP, with the guest's vibrations and any trials of other spin states there, 2 runs (82 atoms): 3,683 to 4,939 s each on 32 vCPUs (AMD EPYC).", "single points in VASP, with any trials of other spin states, by r²SCAN+rVV10, rev-vdW-DF2, RPBE+D3(0), 3 runs (81 to 82 atoms): 4,120 to 16,727 s each on 16 vCPUs (AMD EPYC, Intel Xeon).", "single points in VASP, with any trials of other spin states, by r²SCAN+rVV10, HSE06+D3(BJ), 3 runs (81 to 82 atoms): 2,037 to 6,423 s each on 32 vCPUs (AMD EPYC, Intel Xeon).", "single points in VASP, with any trials of other spin states, by r²SCAN+rVV10 (81 atoms): 12,002 s on 16 vCPUs (Intel Xeon).", "single points in VASP, with any trials of other spin states, by r²SCAN+rVV10, rev-vdW-DF2, RPBE+D3(0) (1 atoms): 241 s on 8 vCPUs (AMD EPYC).", "single points in VASP, with any trials of other spin states, by r²SCAN+rVV10, HSE06+D3(BJ) (1 atoms): 191 s on 8 vCPUs (AMD EPYC).", "single points in VASP, with any trials of other spin states, by r²SCAN+rVV10 (1 atoms): 88 s on 8 vCPUs (AMD EPYC)."]}